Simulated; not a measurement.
{"step": "SiH2F* → SiHF* + H*", "face": "NbSi₂(10-12)", "about": "Part of a network of reactions for the thermal atomic layer deposition of NbSi2 on itself. The slab was cut from the crystal at rev-vdW-DF2's lattice (a = 4.810, c = 6.607 Å), and is 7.6 Å thick, with its lowest 52% of atoms held and Si outermost. In rev-vdW-DF2 it had the lowest surface energy, by only 1 to 3%, of 24 endings of 6 low-index faces that aren't polar, each in its smallest cell, at chemical potentials midway between those of the film's equilibria with its two neighbouring solids. In rev-vdW-DF2's tests of this slab with Cl, CO and an adatom, a finer k-mesh than the energies' moved an energy of adsorption by up to 0.006 eV (0.5%), a wider cell (where the site was the same) by 0.01 eV (1.0%), and more held layers by 0.03 eV (2.5%), where the percentages are of those energies' mean size.", "method": "Plane-wave PAW DFT in our DFT code. rev-vdW-DF2 made the structures and vibrations, from starts that learned potentials proposed, and r²SCAN+rVV10, optB88-vdW and RPBE are single points on those structures. optB88-vdW is close kin to rev-vdW-DF2, so their agreement shows little, and RPBE has no dispersion, so it binds large fragments too weakly. A star marks what is adsorbed. Each fragment is alone in its cell on a clean face, where a film that grows is crowded and rough. Energies are electronic, with no zero-point energy unless they say so. The slab is Nb27Si60, with its lowest 45 atoms held, in a cell of 1.53 nm² by 22.5 Å, with a dipole correction. Its k-mesh is 2×2 shifted for structures and 3×3 shifted for energies, which are extrapolated from a Gaussian smearing of 0.2 eV. Each energy had a search for lower electronic states. rev-vdW-DF2's also tested for a magnet, and the other methods have spin only where it found one. Wavenumbers are with the slab held still, so by the reduced mass the stretch of a bond to one of its atoms is too low, by up to about half where that atom is much the lighter. Reactants and products are each at their lowest found, and apart, from runs that aren't among those timed here. Atoms count as bonded within 1.22 times the sum of their covalent radii plus 0.1 Å, and hollows of different stacking aren't told apart.", "search": "The learned potential PET-MAD began 18 scans and 40 guesses with the bonds half made, and refined the lowest, which it also tried at 24 other places. Another learned potential climbed from 32 copies of the lowest tops. DFT tried 2 of the lowest paths, and a lower one may exist. Moves between sites and conformers are taken to be faster than the step. One calculator jumped between all these structures, which is the likely cause of any warning on its trajectory's energy.", "known_errors": ["Against 15 barriers of small molecules on Ru, Rh, Ir and NiAl, derived from measurements (three are those of functionals that match molecular beams, one of them RPBE), the mean absolute error was 0.41 eV (46% of the mean size) in rev-vdW-DF2, 0.50 (55%) in r²SCAN+rVV10, 0.35 (39%) in optB88-vdW and 0.16 (18%) in RPBE. On average rev-vdW-DF2 put the 7 from the gas 0.56 eV (77%) too low, the 5 splittings on the surface 0.29 eV (31%) too low and the 3 recombinations 0.28 eV (22%) too high. In rev-vdW-DF2, 29 differences between them of over 0.2 eV (0.87 on average) were 58% off, and 86% had the right sign. So rev-vdW-DF2 missed our pass mark (0.2 eV and 25%, with differences under 50% off and 85% right in sign). RPBE met it. Trends between faces are barely tested. No measured case had a halogen, a precursor or a large ligand, or was on Mo or a silicide.", "A random 162 steps were searched again on PET-MAD alone, about three times as hard and from another seed. In rev-vdW-DF2 its top was over 0.1 eV lower (about 14% of a typical barrier) in 24, and that much higher in 11. Only 10 of the lower ones were converged saddles that lead to the products, and those were at most 0.5 eV lower.", "As a test of the program alone, VASP made r²SCAN+rVV10 single points on the same structures for 1099 steps of smaller fragments without spin. Its barriers differed from our DFT code's by a mean 0.004 eV (0.6% of their mean size), and by at most 0.03."], "outcome": "The top is a saddle that was converged on DFT's forces, with a negative curvature along its mode. DFT relaxations from its two sides gave the structures before and after it. Those could stop at 0.05 eV/Å, so either may be a shelf and no true minimum.", "top_above_the_reactants_eV": {"rev-vdW-DF2": 0.11, "r²SCAN+rVV10": 0.14, "optB88-vdW": 0.32, "RPBE": 0.12, "range": "0.21 eV, 122% of their mean size (0.21 eV without RPBE)"}, "reaction_energy_eV": {"rev-vdW-DF2": -0.44, "r²SCAN+rVV10": -0.44, "optB88-vdW": -0.37, "RPBE": -0.31, "range": "0.13 eV, 33% of their mean size (0.07 eV without RPBE)", "signs": "agree"}, "rates": {"about": "By transition-state theory, at kT/h over the highest in free energy of the top and the two sides, with no tunnelling, diffusion or count of equivalent paths. Where two fragments meet, a constant is per site, and is to be multiplied by both coverages. The adsorbate's atoms vibrate harmonically on a rigid slab, with imaginary modes and those under 50 cm⁻¹ raised to that, which understates the entropy of what is loosely bound.", "°C": [200, 300, 400], "forward": {"rev-vdW-DF2_zero_point_change_to_the_top_eV": -0.12, "rev-vdW-DF2_prefactor_over_the_top_at_300_°C_per_s": "5.0e+12", "log10_rate_constant_per_s": {"rev-vdW-DF2": [12.7, 12.7, 12.8], "r²SCAN+rVV10": [12.4, 12.5, 12.6], "optB88-vdW": [10.5, 11.0, 11.3], "RPBE": [12.6, 12.7, 12.8], "range": [2.2, 1.7, 1.5], "range_without_RPBE": [2.2, 1.7, 1.5]}}, "backward": {"rev-vdW-DF2_zero_point_change_to_the_top_eV": -0.08, "rev-vdW-DF2_prefactor_over_the_top_at_300_°C_per_s": "8.3e+12", "log10_rate_constant_per_s": {"rev-vdW-DF2": [7.8, 8.7, 9.4], "r²SCAN+rVV10": [7.5, 8.5, 9.2], "optB88-vdW": [6.4, 7.6, 8.4], "RPBE": [9.1, 9.8, 10.4], "range": [2.7, 2.2, 2.0], "range_without_RPBE": [1.4, 1.1, 1.0]}}}, "in_rev-vdW-DF2": {"apart": {"SiH2F*": "Si to 1 Nb and 1 Si; H to 1 Nb", "SiHF*": "Si to 2 Nb and 1 Si; H to 1 Nb", "H*": "H to 1 Nb and 1 Si"}, "along_the_path": {"before": {"eV_against_the_top_on_the_structures_mesh": -0.08, "parting_Si2–H3_Å": 1.72, "bonded": "Si to 2 Nb and 2 Si; H to 1 Nb (×2)"}, "top": {"eV_against_the_top_on_the_structures_mesh": 0.0, "parting_Si2–H3_Å": 2.08, "bonded": "Si to 2 Nb and 2 Si; H to 1 Nb (×2)"}, "after": {"eV_against_the_top_on_the_structures_mesh": -0.3, "parting_Si2–H3_Å": 2.75, "bonded": "Si to 2 Nb and 3 Si; H to 1 Nb and 1 Si (×2)"}}, "at_the_top": {"bonds_to_the_slab_Å": {"Si2–Si(s)": [2.54, 2.57], "Si2–Nb(s)": [2.56, 2.62], "H3–Nb(s)": [1.88], "H4–Nb(s)": [1.9]}, "own_bonds_Å": {"F1–Si2": 1.61, "Si2–H4": 1.78}, "bader_charge_e": -0.64, "bader_charges_e": {"F1": -0.85, "Si2": 1.08, "H3": -0.38, "H4": -0.48}, "work_function_eV": {"clean": 4.98, "with_it": 5.01}, "d_band_centre_of_the_bonded_atoms_when_clean_eV": 0.62, "largest_move_of_a_slab_atom_Å": 0.15, "wavenumbers_cm-1": "487i 111 130 221 227 284 456 533 833 899 1444 1475", "structure_Å": "F1 0.00 0.00 2.48; Si2 0.21 -0.18 0.89; H3 1.12 1.68 0.73; H4 1.91 -0.67 1.13; Nb(s) 0.53 1.55 -1.05; Nb(s) 1.92 -1.31 -0.66; Si(s) -1.89 0.47 -0.39; Si(s) -0.47 -2.48 -0.02"}}, "notes": ["Past the top further bonds part, to give SiF* + 2 H*, so the path doesn't end at the equation's products, and any backward rate follows only from detailed balance."], "notes_on_the_results": {"doubts": ["SiHF* moves an atom of the slab by 1.15 Å, so it doesn't simply lie on the face as that was cut."]}, "run_times": ["a search for a fragment's poses with the learned potential PET-MAD (91 atoms): 121 s on 16 vCPUs (AMD EPYC).", "a search for a step's saddles with the learned potential PET-MAD (91 atoms): 682 s on 16 vCPUs (AMD EPYC).", "rev-vdW-DF2 search for a saddle and its ends in our DFT code, with the learned potential PET-MAD choosing the steps (91 atoms): 376 s on 16 vCPUs (AMD EPYC).", "rev-vdW-DF2 relaxation of a slab in our DFT code (87 atoms): 33 s on 16 vCPUs (AMD EPYC).", "rev-vdW-DF2 single point on a slab in our DFT code, with a search for lower electronic states, 3 runs (87 to 91 atoms): 16 to 200 s each on 16 vCPUs (AMD EPYC).", "r²SCAN+rVV10 single point on a slab in our DFT code, with a search for lower electronic states, 2 runs (87 to 91 atoms): 119 to 126 s each on 16 vCPUs (AMD EPYC).", "optB88-vdW single point on a slab in our DFT code, with a search for lower electronic states, 2 runs (87 to 91 atoms): 35 to 36 s each on 16 vCPUs (AMD EPYC).", "RPBE single point on a slab in our DFT code, with a search for lower electronic states, 2 runs (87 to 91 atoms): 24 to 31 s each on 16 vCPUs (AMD EPYC).", "searches for saddles and their ends with a learned potential, and not DFT (91 atoms): 12 s on one shared H100.", "rev-vdW-DF2 force constants of an adsorbate by finite differences in our DFT code (91 atoms): 244 s on 16 vCPUs (AMD EPYC)."]}